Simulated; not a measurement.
{"formula": "Ca3C3Se", "space_group": "P-6m2", "property": "Pockels effect", "method": {"name": "r²SCAN perturbation theory for χ⁽²⁾, the Raman tensors, the Born charges and the vibrations at Γ, in a clamped cell at 0 K and at low optical frequency", "program": "The DFT code, with our own scripts for combining those by Veithen, Gonze and Ghosez's formula", "known_error": "In our tests on three crystals whose gaps in r²SCAN are under 1.5 eV, CdSe's r was 0.9 times the measured one, GaAs's 1.4 times, and CuCl's had the wrong sign."}, "notes": ["r is in Voigt's notation, with x along a and z along c. Symmetry gives the entries that aren't listed, and all change sign in the inverted crystal.", "Each largest value is over all polarisations of the light and directions of the field. The field's sense, which isn't given, is the one that makes r positive, and its parts' signs follow that.", "A field E changes the refractive index n by −n³rE/2.", "The remaining notes are on the crystal's structure and ground state.", "The gap in r²SCAN is typically 20 to 30% too narrow, by our tests."], "structure": {"cell": {"a": 4.076, "c": 9.236}, "sites": [["Ca", "1a", 0, 0, 0], ["Ca", "2h", "1/3", "2/3", 0.3053], ["C", "1e", "2/3", "1/3", 0], ["C", "2i", "2/3", "1/3", 0.1439], ["Se", "1b", 0, 0, 0.5]], "relaxed_in": "r²SCAN", "starting_structure": "a calculated one from the Open Quantum Materials Database"}, "values": {"largest_r_pm_per_V": 1.46, "largest_n3r_pm_per_V": 14.5, "largest_n3r_over_the_permittivity_along_the_field_pm_per_V": 1.17, "of_the_largest_r": {"light_polarised": "along a", "field": "at θ = 90° from z and φ = 90° from x", "electrons_part_pm_per_V": 1.21, "ions_part_pm_per_V": 0.25, "clamped_permittivity_along_the_field": 12.4, "vibrations_that_give_most": [{"frequency_cm-1": 107, "part_pm_per_V": -0.46, "kinetic_energy": "39% on Ca, 35% on Se and 26% on C"}, {"frequency_cm-1": 161, "part_pm_per_V": 0.44, "kinetic_energy": "66% on Ca and 32% on Se"}, {"frequency_cm-1": 342, "part_pm_per_V": 0.26, "kinetic_energy": "62% on C and 38% on Ca"}]}, "r_pm_per_V": {"r22": 1.46}, "electrons_parts_pm_per_V": {"r22": 1.21}, "ions_parts_pm_per_V": {"r22": 0.25}, "refractive_indices_for_light_polarised": {"across c": 2.149, "along c": 2.53}}, "ground_state": {"method": "r²SCAN", "program": "dft", "energy_above_hull_meV_per_atom": 95, "magnetic_order": "none"}, "notes_on_the_results": {"notes": ["The electrons' response keeps r²SCAN's own gap, which is about 1.5 eV on its k-mesh, though a mesh can miss the band edges. The cell is clamped, as above its acoustic resonances, so the part that a piezoelectric strain adds is left out.", "The product n³r is largest for about the same light and field as r.", "The ratio of n³r to the clamped permittivity along the field is largest for about the same light and field as r."]}, "run_times": {"this_property": ["r²SCAN DFPT Raman tensors and χ⁽²⁾ with their ground state (7 atoms, 108 k-points, 256-point k-mesh for the density and further k-points of its own for the field's response): 29 s on 16 vCPUs (AMD EPYC).", "r²SCAN DFPT Γ-point phonons, permittivity and Born charges with their ground state (7 atoms, 147 k-points, further k-points of its own for the field's response): 16 s on 16 vCPUs (AMD EPYC).", "Together these used 12 vCPU-minutes."]}}